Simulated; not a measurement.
{"formula": "Ba2Pt4InGe3", "space_group": "P-4m2", "property": "optical response and colour of a metal", "method": {"name": "r²SCAN", "program": "dft", "known_error": "In our tests on 21 metals, its reflectance near 633 nm missed the measured one by 4 percentage points in the median, but by 19 to 28 in copper, TiN and AuAl₂, and in an earlier test by 38 in VN."}, "notes": ["The spectrum is that of independent particles, without local fields or spin–orbit coupling. The free electrons' damping isn't calculated, but taken as 0.1 eV. The transitions between bands are smeared by 0.1 eV, and their lifetimes, which would smooth peaks and dips, are left out.", "A reflectance is a flat surface's at normal incidence, and the colour is that of its mirror reflection in daylight. They and ε are means over polarisations. The film is free-standing and has that mean ε, and the sunlight is AM1.5G. The sphere is far smaller than the wavelength, and a value for a range is a mean over photon energy. The dip is the lowest clear local minimum from 390 to 750 nm, and its place is only rough.", "The lowest plasmon is taken as the first energy at which ε₁ rises through zero with an ε₂ under 2, or under 5 if that zero is sharp. The strongest peak of energy loss can lie far higher. Over 8 eV ε₁ often grazes zero, so the plasmon can be many eV wide, and another zero could have counted. Its energy hasn't been tested against measurement."], "structure": {"cell": {"a": 4.566, "c": 10.371}, "sites": [["Ba", "2g", 0, 0.5, 0.2457], ["Pt", "1a", 0, 0, 0], ["Pt", "1b", 0.5, 0.5, 0], ["Pt", "2g", 0, 0.5, 0.637], ["In", "1c", 0.5, 0.5, 0.5], ["Ge", "1d", 0, 0, 0.5], ["Ge", "2g", 0, 0.5, 0.8842]], "relaxed_in": "r²SCAN", "starting_structure": "a calculated one from the Alexandria database"}, "values": {"unscreened_plasma_energy_of_free_electrons_eV": 4.11, "least_unscreened_plasma_energy_over_polarisations_eV": 3.38, "polarisation_of_plasmon_and_onset": "across c", "lowest_plasmon_eV": 12.38, "interband_onset_eV": null, "reflectance_percent": {"450 nm": 46, "550 nm": 61, "633 nm": 58, "650 nm": 57}, "permittivity_at_633_nm": {"ε1": -4.7, "ε2": 17}, "dip_in_reflectance": {"wavelength_nm": 670, "reflectance_percent": 56}, "interband_ε2": {"0.5 eV": 73, "0.75 eV": 47, "1 eV": 33, "1.25 eV": 26, "1.5 eV": 21, "2 eV": 17, "3 eV": 7.0, "5 eV": 6.8}, "plasmonic_quality_−ε1/ε2_at_633_nm": 0.27, "colour_CIELAB": {"L*": 82, "a*": -7, "b*": 12, "C*": 14}, "sunlight_absorbed_by_an_opaque_piece_percent": 39, "daylight_through_a_10_nm_film_percent": 30, "width_of_hyperbolic_range_eV": 0.0, "absorption_of_a_small_sphere_in_water_um2_per_um3": {"400 to 700 nm": 26, "700 to 1350 nm": 6.2}, "mean_interband_ε2_from_800_to_2500_nm": 37}, "ground_state": {"method": "r²SCAN", "program": "dft", "energy_above_hull_meV_per_atom": 67, "magnetic_order": "none"}, "notes_on_the_results": {"notes": ["The free electrons' plasma energy is 4.11 eV (4.4 across c and 3.4 along c). The plasmon is given for light polarised across c, where the crystal conducts best. That polarisation's ε₁ first rises through zero at 4.04 eV, but with an ε₂ of 6.4 that is too damped to count as a plasmon. The lowest zero that is sharp, or has little loss, is the plasmon at 12.38 eV.", "For light polarised across c, the ε₂ of the transitions between bands is already over 1 at 0.3 eV, the lowest energy that is looked at, so no onset is given. A clear window, in which it stays under 1 just above the plasmon, is looked for only where the plasmon lies under 5 eV.", "At 633 nm, by axis, ε is −1.1 + 18i across c and −12 + 17i along c. Depending on the polarisation, it reflects 53% across c and 67% along c, a contrast of 15 points by the unrounded values.", "Between 0.5 and 5 eV, a small sphere of it in water absorbs with its most prominent peak at 2.71 eV, where its cross-section for each volume is 44 μm² per μm³ and ε is −2.7 + 3.9i. The sphere's plasmon needs ε₁ near −3.5 and a small ε₂.", "From 2.93 eV to 4.03 eV, ε₁ is negative for one polarisation and positive for another, and that is the widest of several such stretches. But to count as hyperbolic it has to be larger in size than ε₂ in both, and no such range is 0.05 eV wide. Within that stretch it comes nearest at 3.02 eV, where ε is −1.2 + 8.5i across c and 0.66 + 4.4i along c."]}, "run_times": {"this_property": ["r²SCAN single point with independent-particle optics (10 atoms, 294 k-points, 147-point k-mesh for the optics, 170 bands, k·p interpolation between the k-points): 1.8 min on 4 vCPUs (AMD EPYC)."]}}